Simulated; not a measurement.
{"formula": "Cd3ZnTe4", "space_group": "P-43m", "property": "point defect", "of": {"defect": "In on Cd's site"}, "method": {"name": "HSE06 supercell at one k-point, with the atoms relaxed from where r²SCAN+rVV10 left them after a search in PBEsol, and corrected for its size, with r²SCAN+rVV10's changes of energy in a larger supercell of 96 atoms", "program": "VASP 6.6.1, with our DFT code for the band gap and the permittivities, and pydefect 0.10.1 for the correction", "known_error": "Twenty donors' levels were 0.13 eV from measured ones on average, but the eight deeper than 0.1 eV were 0.3 off and the worst 1.2; those tests had no larger supercell and no relaxation in the hybrid."}, "notes": ["Charges from +1 to −1 were calculated, in a supercell of 48 atoms whose images lie 11.1 Å apart. There, at one mean-value k-point, away from Γ, VASP relaxed twelve defect structures with PBEsol, and then, with r²SCAN+rVV10, the best at each charge that the defect held. A relaxation stops, often at its first step in the second functional, once it is predicted to gain under 4 meV more in the first or 8 meV in the second, and that gain is counted. One that runs out of steps may have up to 50 meV left. The size correction (after Kumagai and Oba) uses a static permittivity of 10.5.", "Only the nearest neighbours are listed, so longer bonds may be left out.", "A shallow level's depth isn't the hybrid's own, since the model takes its mass and permittivity from the study in r²SCAN.", "The remaining notes are on the crystal's structure and ground state.", "The gap in r²SCAN+rVV10 is typically 20 to 30% too narrow, by our tests.", "With spin–orbit coupling a gap in r²SCAN+rVV10 is usually too narrow, so it needn't be nearer the real one than the gap without."], "structure": {"cell": {"a": 6.406}, "sites": [["Cd", "3c", 0, 0.5, 0.5], ["Zn", "1a", 0, 0, 0], ["Te", "4e", 0.2393, 0.2393, 0.2393]], "relaxed_in": "r²SCAN+rVV10", "starting_structure": "an ordered model of a disordered alloy, made by putting other elements into a structure from the Materials Project or the Crystallography Open Database and relaxing it with the learned potential PET-OMat"}, "values": {"host_band_gap_eV": 1.71, "stable_charges": [1, 0], "transition_levels": [{"charges": "+1/0", "above_valence_band_eV": 1.7, "below_conduction_band_eV": 0.01, "kind": "shallow donor"}]}, "ground_state": {"method": "r²SCAN+rVV10", "program": "our DFT code", "energy_above_hull_meV_per_atom": 8, "magnetic_order": "none"}, "notes_on_the_results": {"notes": ["VASP then relaxed the perfect cell and three of the defect's structures in HSE06, on the same lattice but without dispersion forces. The perfect cell's atoms moved by up to 0.01 Å, which gained 0.01 eV, and the defect's structures were given the same moves beforehand. The valence-band top is the perfect cell's highest level, moved by r²SCAN's step from its k-point to the true top, and the gap of 1.7 eV is HSE06's by our DFT code. These values leave out spin–orbit coupling, which narrows the ground state's gap by 0.26 eV.", "With r²SCAN+rVV10, VASP also relaxed the states that are stable or nearly so in a larger supercell, of 96 atoms whose images lie 15.7 Å apart, and corrected them likewise. That changed their energies by 0.00 eV at +1, −0.02 eV at 0 and −0.05 eV at −1. HSE06 wasn't run in that cell, and its energies at those charges are given the same changes.", "As the Fermi level rises through the gap, the defect's charge goes from +1 to 0. (+1/0) is shallow: no deeper state of its electron was found, and a hydrogen-like model with a calculated band mass of 0.11 free-electron masses binds it by roughly 0.014 eV. No negative state was found to be stable in the gap (though the crossing (+1/−1) lies only 0.19 eV inside the conduction band).", "Counting from the valence-band top, the study from r²SCAN+rVV10's energies, in the same gap, has (+1/0) shallow, about 0.014 eV from the conduction-band bottom by a hydrogen-like model.", "At a charge of +1, it has 4 Te at 2.80 Å, where Cd had 4 Te at 2.81 Å.", "At a charge of −1 it can rearrange, but the best such structure that was found misses being stable by 0.39 eV where it comes nearest: it has 3 Te at 2.96 to 3.03 Å, 2 Cd at 3.19 Å and 1 Zn at 3.39 Å, where Cd had 4 Te at 2.81 Å (of which 1 Te is now 4.31 Å away), and lies 1.9 Å off the site.", "The defect's own relaxation in HSE06 gained 0.00 eV at +1, 0.00 eV at 0 and 0.01 eV at −1."]}, "run_times": {"this_property": ["Our DFT code, r²SCAN single point, 2 runs (8 atoms): 6 s (32 k-points) and 8 s (128 k-points) on 4 vCPUs (AMD EPYC).", "Our DFT code, r²SCAN single point with band energies, 3 runs (8 atoms): from 8 s (32 k-points, bands at 19 k-points) to 10 s (5×5×5 k-mesh, bands at 4 k-points) on 4 vCPUs (AMD EPYC), summing to 26 s.", "Our DFT code, HSE06 single point with band energies (8 atoms, 54 k-points, bands at 1 k-point): 37 s on 16 vCPUs (AMD EPYC).", "Our DFT code, r²SCAN DFPT Γ-point phonons, permittivity and Born charges with their ground state (8 atoms, 5×5×5 k-mesh, 7×7×7 k-mesh for the density and further k-points of its own for the field's response): 77 s on 16 vCPUs (AMD EPYC).", "pydefect, finite-size charge corrections, 21 runs: 2 to 3 s each on 4 vCPUs, summing to 44 s.", "Its runs, timed or not, include those on the perfect crystal, and the semilocal search for the defect's structures."]}}